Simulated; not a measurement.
{"material": "amorphous Zn₇₇Ge₁₃Si₁₀ oxide", "nominal_atomic_percent": {"Ge": 5.83, "O": 55.16, "Si": 4.48, "Zn": 34.53}, "how_its_cells_were_made": "The learned potential PET-MAD-S 1.6 cooled 6 melts of about 100 atoms (starting temperature 2400 to 2700 K) at 53 to 60 K/ps, with its pressure corrected to DFT's, to 45% of their starting temperature, and then to 300 K in a few ps. VASP, in r²SCAN+rVV10 without spin, then relaxed each glass's atoms and volume at 0 K. Springs kept the hot anions from pairing. So fast a quench leaves more disorder than a real glass has, and the composition may really crystallise or unmix.", "cell": "Number 1 of 6. One cell's values scatter about the glass's.", "atoms_in_the_cell": {"Ge": 6, "O": 54, "Si": 4, "Zn": 34}, "structure": {"method": "A learned potential's quench, last relaxed in r²SCAN+rVV10 by our DFT code.", "cubic_cell_side_angstrom": 10.581, "positions_angstrom": {"Ge": [[6.39, 0.82, 5.68], [9.5, 5.0, 8.61], [2.63, 0.39, 9.71], [9.67, 9.11, 3.04], [6.14, 1.83, 0.49], [2.12, 8.1, 6.84]], "O": [[10.19, 7.74, 2.03], [8.22, 3.81, 8.44], [10.45, 9.09, 4.62], [2.25, 10.34, 0.71], [9.12, 0.42, 7.72], [5.75, 10.0, 6.56], [10.03, 5.44, 6.96], [4.15, 6.06, 2.86], [6.12, 3.68, 0.39], [3.55, 4.58, 0.09], [2.39, 2.13, 9.61], [10.09, 0.03, 2.24], [6.13, 7.37, 4.58], [6.53, 2.09, 6.83], [5.38, 9.29, 1.96], [2.55, 5.06, 8.02], [9.17, 4.58, 1.66], [1.39, 5.69, 2.65], [4.7, 5.16, 5.2], [6.37, 4.64, 3.23], [9.62, 1.81, 10.21], [7.11, 5.28, 6.18], [2.67, 0.66, 3.38], [7.3, 6.85, 1.33], [4.5, 1.56, 1.04], [4.16, 0.07, 8.98], [7.94, 8.94, 3.06], [0.67, 1.04, 5.46], [6.54, 1.32, 9.46], [5.52, 1.04, 4.18], [2.14, 6.72, 5.73], [1.25, 7.25, 10.32], [6.49, 8.68, 9.27], [1.37, 10.44, 8.56], [9.08, 6.33, 4.4], [2.66, 8.37, 2.96], [0.71, 2.76, 7.38], [0.46, 8.14, 7.37], [8.69, 6.4, 9.3], [5.43, 6.99, 7.05], [0.2, 4.47, 9.66], [3.8, 3.5, 3.38], [3.23, 8.02, 8.2], [8.15, 8.1, 7.01], [1.28, 2.79, 1.69], [5.5, 5.95, 9.54], [1.3, 3.71, 5.07], [9.3, 9.18, 10.15], [4.96, 3.59, 8.57], [7.83, 0.04, 5.02], [3.54, 1.88, 6.58], [9.35, 2.88, 5.41], [7.35, 1.08, 1.5], [2.67, 9.46, 5.9]], "Si": [[0.3, 2.61, 5.78], [4.81, 4.75, 3.58], [5.85, 6.19, 5.72], [5.02, 4.47, 9.97]], "Zn": [[1.34, 5.12, 6.49], [0.13, 1.43, 8.67], [4.67, 7.87, 2.97], [3.74, 1.88, 4.55], [7.04, 8.8, 5.64], [2.17, 0.54, 6.73], [1.19, 0.92, 2.09], [4.92, 9.09, 8.1], [6.76, 10.54, 2.98], [7.03, 6.95, 8.42], [6.29, 8.3, 0.52], [0.46, 8.67, 9.28], [7.31, 4.81, 1.54], [9.05, 7.34, 0.4], [4.03, 6.24, 8.17], [1.61, 7.6, 1.53], [1.82, 3.89, 3.19], [10.09, 5.77, 2.81], [8.23, 9.43, 8.5], [7.58, 6.96, 3.25], [2.49, 6.61, 3.9], [1.8, 9.69, 4.19], [5.03, 1.56, 8.09], [1.85, 5.51, 9.84], [9.59, 0.05, 5.85], [9.01, 0.27, 0.59], [2.74, 3.14, 7.91], [3.83, 10.49, 1.98], [3.02, 2.87, 0.8], [6.55, 3.94, 7.43], [10.22, 3.36, 0.65], [8.19, 1.89, 8.61], [8.78, 4.65, 5.35], [9.7, 7.34, 6.13]]}}, "density": {"method": "The volume that VASP's r²SCAN+rVV10 gave after the learned potential's quench.", "known_error": "It was 4% from the measured density (root mean square) in 45 oxide glasses and dense films.", "g_per_cm3": 5.1}, "thermal_conductivity": {"method": "Calculated by the harmonic theory of Allen and Feldman, in r²SCAN+rVV10 without spin, by our plane-wave PAW DFT code. That relaxed the cell's atoms again at its volume, to 0.003 eV/Å, and found its force constants by perturbation theory, at 500 eV and Γ. They were interpolated to 4×4×4 wavevectors, with the long-ranged forces of the Born charges. A mode's diffusivity sums its couplings to the others by the heat flux, and we gave that sum's delta function a Gaussian's standard deviation of 1 meV, which is four spacings of the lower half of the modes. The modes have Bose–Einstein statistics, and the structure is frozen at every temperature. Anharmonicity, the long free paths of sound waves, any electrons' heat and a film's interfaces are left out.", "known_error": "It usually reads low, and it failed its check on films. For about 55 bulk oxide glasses at room temperature, it gave a median 0.8 of the measured value, and 0.65 to 1.1 for eight in ten. About a quarter of those were measured as diffusivities, which we multiplied by our own heat capacities. For 19 oxide and nitride films the median was 0.8 too, but that range was 0.5 to 1.6, and it predicted the changes between one laboratory's films no better than assuming none. In–Zn and In–Ga–Zn oxides read 0.45 to 0.75, and no oxide of Hf or Zr could be checked. Other temperatures are nearly unchecked, and the cold values can be much lower still, as Si₃N₄'s was at 100 K.", "cautions": ["Some of these results are doubtful; see the notes after them."], "at_300_k_w_per_m_k": 0.684, "along_x_y_and_z_at_300_k_w_per_m_k": [0.687, 0.702, 0.664], "by_temperature_w_per_m_k": {"100 K": 0.431, "150 K": 0.538, "200 K": 0.607, "250 K": 0.653, "300 K": 0.684, "400 K": 0.723, "500 K": 0.744, "600 K": 0.757}, "notes_on_the_results": {"cautions": ["In this cell, the Bragg reflections are near or over our limit for a glass, so there may be some crystalline order."]}}, "dielectric_response": {"method": "Perturbation theory in r²SCAN+rVV10 by our DFT code, on a shifted 2×2×2 mesh, with the ions' part from the harmonic modes at Γ. One soft mode can dominate that part in a cell.", "known_error": "These weren't themselves checked against measurements. In 356 oxide cells both constants were a median 2% above those of a method in VASP, whose static constant erred by about 25% against measured oxides. That one was 1.6 to 1.8 times too high for five of nine films with much La or Zr, and only 0.4 to 0.6 of the four highest measured constants, those of Nb₂O₅, SrTa₂O₆, LaLuO₃ and a bismuth borate.", "electronic_dielectric_constant": 3.65, "static_dielectric_constant": 11.1, "mean_born_charges_e": {"Ge": 3.17, "O": -1.92, "Si": 3.09, "Zn": 2.12}}, "run_times": ["r²SCAN+rVV10 relaxation, perturbation theory with a field and Allen–Feldman sums in our DFT code (98 atoms): 643 s on 16 vCPUs (AMD EPYC)."]}